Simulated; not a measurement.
{"formula": "Mn12Ge4N3", "space_group": "P4/m", "property": "orbital make-up of the electronic states", "method": {"name": "r²SCAN, with Löwdin's projections of the states", "program": "our DFT code", "known_error": "In our tests on 61 crystals, our DFT code and VASP agreed within 0.05 eV on a centre and 1 point on a share nine times in ten, but another choice of orbitals often changes a share by 10 to 60% of itself, and typically moves a centre by 0.1 eV, or by 0.3 for an early metal's d and 0.7 for a metal's p."}, "notes": ["Our DFT code projects the states on free atoms' orbitals, made orthogonal by Löwdin's method, and our own script averages over energy, so counts and shares are approximate.", "A shell's centre is the mean energy of the middle 80% of its filled states, over all its element's atoms, and its marks are the means around their 10% and 90% points. Its count includes its share of the bonds, so a formally empty shell has one too.", "What a shell has below the lowest energy that is counted, as in the 2s bands of N, O and F, is left out, so its count can be short.", "Energies are from the Fermi level, and states are counted down to −12 eV, or −17 for Ge 4s. A shell may have gaps between its marks, so its centre is a mean and needn't be a level. Weight in a distant band can pull a mark far out, and the centre too.", "Densities of states are of both spins, and are converged to about 5%, except beside narrow peaks and in dips. Those at the Fermi level are averaged over about 0.1 eV, so beside a steep edge they take in its tail.", "The rest of the states lies in shells that aren't named, such as most elements' outer s, or in no orbital, as between the atoms. Most metals' empty p shells aren't projected on, so their neighbours' counts and shares take in part of that weight.", "The remaining notes are on the crystal's structure and ground state.", "A non-collinear magnetic order, of which none was calculated, may be lower.", "r²SCAN can give a metal moments that are too large, or that the real one lacks, and can choose the wrong order.", "r²SCAN's large moments on Mn made several metals' volumes over 5% too large in our tests."], "caution": "The crystal's structure or ground state is in some doubt; see the notes after the results.", "structure": {"cell": {"a": 5.588, "c": 8.048}, "sites": [["Mn", "2g", 0, 0, 0.2495], ["Mn", "2h", 0.5, 0.5, 0.2533], ["Mn", "4j", 0.1883, 0.3115, 0], ["Mn", "4k", 0.2543, 0.2521, 0.5], ["Ge", "4i", 0, 0.5, 0.2722], ["N", "1a", 0, 0, 0], ["N", "1b", 0, 0, 0.5], ["N", "1c", 0.5, 0.5, 0]], "relaxed_in": "r²SCAN", "starting_structure": "a calculated one from the Materials Project"}, "values": {"filled_shells": {"Mn 3d": {"electrons_per_atom": 5.6, "centre_eV": -3.29, "lower_mark_eV": -5.6, "upper_mark_eV": -1.2}, "Ge 4s": {"electrons_per_atom": 1.6, "centre_eV": -9.39, "lower_mark_eV": -10.7, "upper_mark_eV": -3.6}, "Ge 4p": {"electrons_per_atom": 3.5, "centre_eV": -3.65, "lower_mark_eV": -6.3, "upper_mark_eV": -0.9}, "N 2p": {"electrons_per_atom": 4.4, "centre_eV": -5.95, "lower_mark_eV": -7.4, "upper_mark_eV": -2.2}}, "states_at_the_fermi_level_per_eV_per_atom": 0.52, "mean_states_per_eV_per_atom_in_ranges_from_the_fermi_level": {"−1.5 to 0 eV": 0.45, "−0.3 to 0 eV": 0.42, "0 to 0.3 eV": 0.45, "0 to 1.5 eV": 0.69}, "shares_at_the_fermi_level_percent": {"Mn 3d": 74, "Ge 4p": 13, "N 2p": 3, "Ge 4s": 1, "the rest": 9}, "states_at_the_fermi_level_per_eV_per_atom_of_its_element": {"Mn 3d": 0.61, "Ge 4s": 0.023, "Ge 4p": 0.32, "N 2p": 0.11}}, "ground_state": {"method": "r²SCAN", "program": "our DFT code", "energy_above_hull_meV_per_atom": 7, "magnetic_order": "antiferromagnetic", "kind_of_order_is_decided_in_this_method": false}, "notes_on_the_results": {"notes": ["Within 1.5 eV of the Fermi level the density of states, per eV and atom and averaged over about 0.1 eV, is highest (0.96) at +1.30 eV. Within 1.5 eV of the Fermi level it is lowest (0.37) at −0.25 eV.", "The remaining notes are on the crystal's structure and ground state.", "The magnetic order is undecided, since the lowest states are too close to rank with confidence.", "In its magnetic order, a distortion shifts atoms by up to 0.09 Å, which is averaged out in the structure that is given."]}, "run_times": {"this_property": ["Our DFT code, r²SCAN single point with density of states (19 atoms, 245 k-points, 1,152-point k-mesh for the density of states, spin-polarised): 9.9 min on 16 vCPUs (Intel Xeon)."]}}